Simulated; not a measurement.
{"material": "amorphous SiO₂/largely crystalline HfO₂ with an oxide layer of 50% Dy and 50% Po", "family": "dipole layers between amorphous silica and largely crystalline hafnia", "design": {"dopant": "Dy", "codopant": "Po", "share": 50}, "added_cations_1e14_per_cm2": {"Dy": 3.63, "Po": 3.63}, "method": "Learned potentials made this structure. NEP89 quenched the two films, and PET-MAD relaxed them, and then, with every mass set to 25 u, melted the middle of the stack at 5000 K, held it at 3200 K for 4.5 ps, cooled it to 1400 K in 9 ps and then to 100 K, and relaxed it. r²SCAN in our DFT code at 500 eV (PAW, Γ point, dipole correction) then relaxed it for up to 12 steps, towards 0.12 eV/Å. Atoms tagged 0 stayed where the potentials put them, and those tagged 2 moved as one body. The undoped stacks' and crystalline oxides' values were calculated beforehand in our DFT code, with the same PAW files. A threshold shift is the vacuum step of a blank, which is the same stack with a layer of HfO₂, less this stack's. The learned potential is poor for open 4f shells, so it melted Y in place of Dy, and only the DFT relaxation tells the two apart. There Dy is trivalent, with its 4f electrons held in the core, so their levels are left out of the gap.", "check_against_measurements": "This method missed its check: for six elements, differences between mean shifts were 0.32 V off, where 0.25 was allowed and predicting no change gives 0.44. That supports a large change's direction, and not its size. The other quantities are unchecked. Measured with Dy alone, in other stacks: about −0.25 V from a 1 nm cap, of which an unknown share reached the interface (Van Elshocht et al., Journal of Vacuum Science and Technology B 27, 209, 2009). No measured shift was compared for Po.", "limits": "There is no silicon channel, gate metal or fixed charge, and the layer was put at the interface by hand. The potentials have no explicit long-range electrostatics. PET-MAD's energies favour large dipoles more than r²SCAN's do, so it probably exaggerates differences between layers. The slab's free faces can set its gap. The melt's height is fixed by an assumed volume for each oxide, which the added thickness mostly repeats.", "note": "This is one small glass. Its step scatters from glass to glass by 0.6 to 1.2 V, depending on the layer, so only the mean of many is a prediction. A state's shares are as our DFT code divides it among the atoms, and another division would give other shares.", "caution": "Some of these results are doubtful; see the notes after them.", "zero_of_the_shifts": "The blank only adds HfO₂ to HfO₂, which should shift nothing, yet its vacuum step lies 0.26 ± 0.05 V from that of the stack with no layer, for an unknown cause. So the zero of these shifts is unsure by about that much, and those from the blank were mostly more negative than the measured ones.", "threshold_shift_of_all_cells_V": {"mean": -0.681, "standard_error": 0.073, "cells": 126, "mean_from_the_stack_with_no_layer": -0.402}, "r2SCAN": {"vacuum_step_hafnia_less_silica_eV": -0.336, "slab_gap_eV": 2.864, "highest_filled_state_shares": {"O": 0.92, "Si": 0.0, "Hf": 0.03, "Dy": 0.01, "Po": 0.04}, "lowest_empty_state_shares": {"O": 0.47, "Si": 0.03, "Hf": 0.0, "Dy": 0.01, "Po": 0.49}, "threshold_shift_V": -1.213, "largest_force_left_eV_per_angstrom": 0.079, "dopants": {"Dy": {"effective_coordination_number": 5.44, "oxygen_bond_angstrom": 2.278, "share_of_its_oxygens_on_Si": 0.4, "share_of_its_oxygens_on_Hf": 0.7}, "Po": {"effective_coordination_number": 4.24, "oxygen_bond_angstrom": 2.132, "share_of_its_oxygens_on_Si": 0.4, "share_of_its_oxygens_on_Hf": 0.6}}, "Si_O_Si_bridges": 38, "oxygens_on_one_Si": 20, "O_O_bonds": 0}, "structure_from_the_learned_potentials": {"cell_angstrom": [10.5, 10.5, 30.0], "elements": "O O Si O O O O O O O Si O O O Si Si O O Si Si O O Si Si O O Si O Si Si O Si Si Si Si Si O Si Si O Si O Si O O O O O Si O O O O O O Si O O O O O O O Si O O Si O O O O O Hf O O Hf O O O O O Hf Hf Hf O Hf O O O O Hf O O O Hf O O Hf Hf O O O O O O O Hf O O O Hf Hf Hf O O O O O O O O Hf O O O Hf Hf Hf O Hf O Hf O O Hf O O O O Hf Hf Hf O O O O Dy O Po O O O Dy O O O O O Dy O Po Dy Po O O Po", "tags": "0101110100101101000010010111110001110000000001010000111101111101111110002112122122111122222122111122112112122111211221212211211212222112112212211111111111111111111111", "positions_angstrom": [[8.918, 8.432, 8.598], [6.476, 3.229, 14.029], [9.775, 1.052, 7.365], [8.044, 0.45, 10.719], [0.121, 6.956, 10.257], [5.953, 9.537, 10.643], [4.837, 8.443, 8.196], [10.348, 4.505, 11.119], [6.283, 1.078, 8.812], [0.777, 1.049, 6.777], [9.69, 8.704, 16.749], [5.702, 6.305, 5.768], [10.266, 9.489, 10.604], [4.924, 7.042, 10.225], [7.134, 6.383, 6.64], [7.598, 0.184, 15.734], [3.78, 4.45, 5.513], [2.109, 9.531, 5.652], [1.842, 8.138, 6.494], [5.511, 2.351, 8.167], [8.284, 7.888, 11.141], [2.535, 3.349, 7.467], [4.111, 5.93, 6.164], [8.805, 4.207, 10.778], [6.579, 3.515, 7.944], [1.863, 5.746, 12.095], [9.612, 0.456, 10.434], [7.343, 6.935, 13.571], [0.354, 5.989, 11.568], [9.505, 8.14, 10.101], [4.159, 5.885, 7.788], [8.142, 3.76, 7.666], [2.794, 3.078, 9.036], [3.15, 2.641, 16.646], [2.728, 4.42, 11.667], [3.855, 8.632, 13.82], [8.94, 2.442, 7.065], [2.239, 0.499, 6.35], [9.228, 8.556, 7.008], [8.087, 7.658, 6.238], [5.133, 6.892, 8.631], [8.111, 5.044, 6.641], [3.501, 2.99, 6.202], [4.367, 2.756, 9.235], [4.866, 2.257, 6.692], [10.446, 1.4, 11.463], [2.849, 6.98, 5.845], [8.298, 2.96, 11.681], [3.508, 9.333, 8.526], [3.264, 0.193, 7.632], [6.653, 6.576, 8.182], [2.259, 8.384, 8.063], [7.851, 5.41, 11.396], [2.41, 8.155, 14.409], [4.172, 4.558, 12.363], [4.692, 8.556, 10.849], [0.204, 7.961, 6.55], [2.618, 4.362, 10.038], [5.693, 1.519, 11.464], [9.859, 6.538, 12.719], [4.192, 8.237, 12.297], [4.528, 2.427, 17.588], [8.663, 4.085, 9.177], [6.468, 0.554, 10.396], [3.479, 9.455, 10.13], [3.746, 3.772, 15.631], [8.276, 6.745, 12.318], [1.983, 1.845, 9.688], [3.311, 5.193, 18.791], [9.102, 10.183, 6.756], [2.8, 1.732, 5.42], [9.939, 0.973, 8.984], [10.301, 8.041, 24.154], [3.487, 0.159, 18.974], [1.799, 3.136, 17.439], [6.8, 2.793, 24.156], [3.315, 7.313, 17.272], [1.553, 4.086, 24.528], [3.3, 1.318, 22.766], [10.371, 3.588, 14.725], [10.299, 9.292, 22.57], [3.3, 2.791, 24.154], [5.24, 1.226, 19.145], [10.089, 8.941, 20.337], [7.092, 1.452, 16.662], [8.5, 1.148, 18.396], [8.551, 1.647, 24.58], [3.3, 6.568, 22.768], [6.802, 6.568, 22.768], [8.549, 9.336, 24.528], [8.551, 5.455, 23.055], [1.618, 8.226, 20.068], [10.301, 6.57, 22.764], [1.549, 1.645, 24.578], [10.382, 3.932, 16.598], [1.535, 5.263, 20.955], [1.015, 0.725, 13.631], [8.446, 6.281, 17.97], [3.301, 8.042, 24.155], [5.05, 1.645, 24.58], [10.159, 5.043, 18.662], [0.548, 9.276, 16.139], [10.3, 1.319, 22.767], [8.379, 0.686, 14.441], [8.52, 10.302, 20.979], [5.051, 6.895, 24.58], [3.308, 9.302, 20.423], [6.8, 9.291, 22.571], [10.3, 4.043, 22.574], [7.126, 2.399, 19.299], [6.734, 7.481, 15.465], [6.694, 4.025, 20.424], [6.802, 8.04, 24.155], [1.774, 2.854, 20.347], [6.877, 7.508, 17.582], [5.046, 4.086, 24.529], [8.547, 4.088, 24.53], [8.547, 4.813, 20.944], [6.801, 1.318, 22.768], [9.982, 7.849, 18.159], [8.553, 6.895, 24.58], [5.05, 0.205, 23.055], [9.902, 2.233, 19.782], [5.077, 5.285, 20.924], [3.3, 4.042, 22.57], [3.326, 4.145, 20.496], [6.841, 9.129, 20.45], [1.549, 0.206, 23.053], [6.849, 5.193, 18.826], [5.05, 5.456, 23.056], [5.05, 9.336, 24.528], [8.549, 0.207, 23.055], [6.8, 4.04, 22.572], [5.552, 5.756, 16.162], [10.392, 4.087, 20.441], [1.548, 9.336, 24.526], [4.968, 8.137, 20.02], [8.381, 7.824, 20.17], [3.301, 9.29, 22.571], [10.301, 2.792, 24.156], [1.949, 10.196, 15.045], [1.55, 5.456, 23.056], [1.549, 6.895, 24.58], [8.67, 10.017, 16.87], [1.318, 5.623, 16.421], [10.08, 10.317, 18.928], [5.132, 6.566, 18.476], [8.848, 7.519, 15.998], [2.013, 1.128, 11.727], [6.75, 10.353, 18.881], [4.835, 7.677, 14.673], [6.597, 9.466, 15.431], [6.16, 3.616, 16.19], [5.126, 0.047, 20.969], [4.845, 2.795, 20.367], [2.073, 3.049, 12.332], [2.706, 1.171, 16.099], [9.72, 2.153, 17.215], [9.585, 2.097, 13.519], [8.432, 4.784, 16.645], [1.224, 1.292, 19.105], [3.394, 6.036, 15.394], [6.076, 3.499, 12.127], [3.712, 10.228, 13.943], [1.522, 0.113, 20.893], [1.698, 6.49, 18.259]]}, "structure_after_r2SCAN": {"cell_angstrom": [10.5, 10.5, 30.0], "elements": "O O Si O O O O O O O Si O O O Si Si O O Si Si O O Si Si O O Si O Si Si O Si Si Si Si Si O Si Si O Si O Si O O O O O Si O O O O O O Si O O O O O O O Si O O Si O O O O O Hf O O Hf O O O O O Hf Hf Hf O Hf O O O O Hf O O O Hf O O Hf Hf O O O O O O O Hf O O O Hf Hf Hf O O O O O O O O Hf O O O Hf Hf Hf O Hf O Hf O O Hf O O O O Hf Hf Hf O O O O Dy O Po O O O Dy O O O O O Dy O Po Dy Po O O Po", "tags": "0101110100101101000010010111110001110000000001010000111101111101111110002112122122111122222122111122112112122111211221212211211212222112112212211111111111111111111111", "positions_angstrom": [[8.918, 8.432, 8.598], [6.354, 3.412, 13.982], [9.775, 1.052, 7.365], [8.024, 0.477, 10.72], [0.093, 6.98, 10.268], [5.928, 9.558, 10.669], [4.837, 8.443, 8.196], [10.307, 4.538, 11.152], [6.283, 1.078, 8.812], [0.777, 1.049, 6.777], [9.572, 8.985, 16.686], [5.702, 6.305, 5.768], [10.251, 9.519, 10.62], [4.925, 7.051, 10.223], [7.134, 6.383, 6.64], [7.499, 0.458, 15.642], [3.78, 4.45, 5.513], [2.109, 9.531, 5.652], [1.842, 8.138, 6.494], [5.511, 2.351, 8.167], [8.251, 7.937, 11.123], [2.535, 3.349, 7.467], [4.111, 5.93, 6.164], [8.771, 4.248, 10.777], [6.579, 3.515, 7.944], [1.83, 5.777, 12.084], [9.59, 0.486, 10.439], [7.25, 7.049, 13.531], [0.312, 6.026, 11.59], [9.492, 8.174, 10.11], [4.159, 5.885, 7.788], [8.142, 3.76, 7.666], [2.794, 3.078, 9.036], [3.062, 2.912, 16.5], [2.693, 4.457, 11.628], [3.746, 8.814, 13.725], [8.94, 2.442, 7.065], [2.239, 0.499, 6.35], [9.228, 8.556, 7.008], [8.087, 7.658, 6.238], [5.133, 6.892, 8.631], [8.111, 5.044, 6.641], [3.501, 2.99, 6.202], [4.367, 2.756, 9.235], [4.866, 2.257, 6.692], [10.425, 1.459, 11.426], [2.849, 6.98, 5.845], [8.241, 3.006, 11.656], [3.508, 9.333, 8.526], [3.264, 0.193, 7.632], [6.653, 6.576, 8.182], [2.259, 8.384, 8.063], [7.821, 5.461, 11.39], [2.311, 8.355, 14.351], [4.17, 4.597, 12.225], [4.674, 8.565, 10.845], [0.204, 7.961, 6.55], [2.567, 4.38, 9.999], [5.668, 1.565, 11.448], [9.8, 6.585, 12.723], [4.104, 8.235, 12.267], [4.43, 2.734, 17.452], [8.663, 4.085, 9.177], [6.444, 0.578, 10.414], [3.469, 9.468, 10.121], [3.64, 4.039, 15.481], [8.218, 6.812, 12.313], [2.009, 1.84, 9.697], [3.158, 5.47, 18.637], [9.102, 10.183, 6.756], [2.8, 1.732, 5.42], [9.939, 0.973, 8.984], [10.14, 8.371, 24.013], [3.291, 0.535, 18.85], [1.697, 3.372, 17.273], [6.639, 3.124, 24.015], [3.164, 7.644, 17.231], [1.392, 4.417, 24.387], [3.139, 1.648, 22.625], [10.286, 3.821, 14.616], [10.138, 9.623, 22.429], [3.139, 3.122, 24.013], [5.098, 1.54, 19.033], [9.948, 9.267, 20.239], [7.002, 1.738, 16.55], [8.373, 1.441, 18.328], [8.39, 1.978, 24.439], [3.139, 6.899, 22.627], [6.64, 6.898, 22.627], [8.388, 9.667, 24.387], [8.39, 5.786, 22.914], [1.484, 8.529, 19.908], [10.14, 6.901, 22.623], [1.388, 1.976, 24.437], [10.286, 4.217, 16.476], [1.377, 5.588, 20.798], [0.933, 0.883, 13.62], [8.318, 6.522, 17.891], [3.14, 8.372, 24.014], [4.889, 1.976, 24.439], [10.042, 5.326, 18.542], [0.463, 9.55, 16.118], [10.139, 1.65, 22.626], [8.302, 0.92, 14.346], [8.361, 10.654, 20.812], [4.89, 7.226, 24.439], [3.142, 9.645, 20.29], [6.638, 9.622, 22.43], [10.138, 4.373, 22.433], [6.971, 2.698, 19.18], [6.636, 7.748, 15.41], [6.538, 4.326, 20.305], [6.641, 8.371, 24.014], [1.633, 3.172, 20.15], [6.767, 7.792, 17.504], [4.885, 4.417, 24.388], [8.386, 4.418, 24.389], [8.395, 5.136, 20.793], [6.64, 1.649, 22.627], [9.84, 8.123, 18.087], [8.392, 7.226, 24.439], [4.889, 0.536, 22.914], [9.74, 2.524, 19.694], [4.927, 5.622, 20.752], [3.139, 4.372, 22.429], [3.172, 4.46, 20.36], [6.689, 9.445, 20.323], [1.388, 0.536, 22.912], [6.713, 5.451, 18.684], [4.889, 5.786, 22.915], [4.889, 9.666, 24.387], [8.388, 0.537, 22.914], [6.639, 4.371, 22.431], [5.415, 6.034, 16.127], [10.241, 4.368, 20.324], [1.387, 9.667, 24.385], [4.81, 8.481, 19.895], [8.235, 8.153, 20.094], [3.14, 9.621, 22.43], [10.14, 3.122, 24.015], [1.888, 10.394, 15.017], [1.388, 5.787, 22.915], [1.388, 7.226, 24.439], [8.561, 10.301, 16.786], [1.184, 5.906, 16.35], [9.968, 10.605, 18.802], [4.99, 6.851, 18.42], [8.741, 7.829, 15.889], [1.969, 1.176, 11.737], [6.596, 10.659, 18.746], [4.734, 7.976, 14.67], [6.509, 9.737, 15.313], [6.025, 3.898, 16.118], [4.963, 0.382, 20.824], [4.692, 3.119, 20.234], [2.072, 3.082, 12.312], [2.684, 1.408, 15.969], [9.643, 2.438, 17.158], [9.582, 2.259, 13.444], [8.331, 5.091, 16.513], [1.065, 1.598, 18.937], [3.268, 6.326, 15.411], [6.03, 3.562, 12.079], [3.548, 10.417, 13.687], [1.368, 0.427, 20.758], [1.542, 6.791, 18.198]]}, "notes_on_the_results": {"known_limit": "Where our DFT code holds a lanthanide's 4f shell in the core, it uses pslibrary's PAW files with an added f projector. That projector was set by agreement with VASP, so a repeat in VASP isn't wholly independent. "}, "run_times": ["melt and quench of 2 cells with the learned potential PET-MAD, 64 runs (166 atoms): 2,064 to 7,037 s each on 4 vCPUs (AMD EPYC, Intel Xeon).", "r²SCAN relaxation in our DFT code, 128 runs (166 atoms): 518 to 2,985 s each on 16 vCPUs (AMD EPYC, Intel Xeon).", "HSE06 single point in our DFT code, 4 runs (166 atoms): 875 to 1,582 s each on 16 vCPUs (AMD EPYC, Intel Xeon)."]}